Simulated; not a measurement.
{"material": "amorphous SiO₂/largely crystalline HfO₂ with an oxide layer of 50% Be and 50% Mg", "family": "dipole layers between amorphous silica and largely crystalline hafnia", "design": {"dopant": "Mg", "codopant": "Be", "share": 50}, "added_cations_1e14_per_cm2": {"Be": 3.63, "Mg": 3.63}, "method": "Learned potentials made this structure. NEP89 quenched the two films, and PET-MAD relaxed them, and then, with every mass set to 25 u, melted the middle of the stack at 5000 K, held it at 3200 K for 4.5 ps, cooled it to 1400 K in 9 ps and then to 100 K, and relaxed it. r²SCAN at 500 eV (PAW, Γ point, dipole correction) then relaxed it for up to 12 steps, towards 0.12 eV/Å. Atoms tagged 0 stayed where the potentials put them, and those tagged 2 moved as one body. The undoped stacks' and crystalline oxides' values were calculated beforehand in the DFT code, with the same PAW files. A threshold shift is the vacuum step of a blank, which is the same stack with a layer of HfO₂, less this stack's.", "check_against_measurements": "This method missed its check: for six elements, differences between mean shifts were 0.32 V off, where 0.25 was allowed and predicting no change gives 0.44. That supports a large change's direction, and not its size. The other quantities are unchecked. No measured shift was compared for Be.", "limits": "There is no silicon channel, gate metal or fixed charge, and the layer was put at the interface by hand. The potentials have no explicit long-range electrostatics. PET-MAD's energies favour large dipoles more than r²SCAN's do, so it probably exaggerates differences between layers. The slab's free faces can set its gap. The melt's height is fixed by an assumed volume for each oxide, which the added thickness mostly repeats.", "note": "This is one small glass. Its step scatters from glass to glass by 0.6 to 1.2 V, depending on the layer, so only the mean of many is a prediction. A state's shares are as the DFT code divides it among the atoms, and another division would give other shares.", "zero_of_the_shifts": "The blank only adds HfO₂ to HfO₂, which should shift nothing, yet its vacuum step lies 0.26 ± 0.05 V from that of the stack with no layer, for an unknown cause. So the zero of these shifts is unsure by about that much, and those from the blank were mostly more negative than the measured ones. This layer's mean shift is negative from the blank and positive from the stack with no layer, so the calculation doesn't show which way it moves a threshold.", "threshold_shift_of_all_cells_V": {"mean": -0.134, "standard_error": 0.073, "cells": 125, "mean_from_the_stack_with_no_layer": 0.137}, "r2SCAN": {"vacuum_step_hafnia_less_silica_eV": -0.625, "slab_gap_eV": 3.571, "highest_filled_state_shares": {"O": 0.95, "Si": 0.02, "Hf": 0.02, "Mg": 0.01, "Be": 0.01}, "lowest_empty_state_shares": {"O": 0.49, "Si": 0.49, "Hf": 0.0, "Mg": 0.02, "Be": 0.0}, "threshold_shift_V": -0.868, "largest_force_left_eV_per_angstrom": 0.059, "dopants": {"Be": {"effective_coordination_number": 3.22, "oxygen_bond_angstrom": 1.572, "share_of_its_oxygens_on_Si": 0.17, "share_of_its_oxygens_on_Hf": 0.92}, "Mg": {"effective_coordination_number": 3.61, "oxygen_bond_angstrom": 1.972, "share_of_its_oxygens_on_Si": 0.55, "share_of_its_oxygens_on_Hf": 0.45}}, "Si_O_Si_bridges": 42, "oxygens_on_one_Si": 11, "O_O_bonds": 0}, "HSE06_on_that_structure": {"vacuum_step_hafnia_less_silica_eV": -0.728, "slab_gap_eV": 4.677}, "structure_from_the_learned_potentials": {"cell_angstrom": [10.5, 10.5, 28.0], "elements": "O Si Si O O Si Si O O Si O O Si O O O O O Si O O O O O O O O O Si O O Si O O O Si Si O O O Si O O O Si O O Si O O Si Si Si O Si O O O O Si O O Si Si Si O Si Si O O O O Hf Hf O Hf Hf O O O Hf Hf O O O O O O O O O O Hf O O O Hf Hf Hf O O O O O O Hf O Hf O O O O O O O O O Hf Hf Hf O O O Hf O O O Hf O O Hf Hf Hf O O Hf O O Hf O O Hf O Hf Mg O Be Be O Be Mg O O O O Mg O Be Mg O", "tags": "1000101111101001001100001010101011101111000010000101110001101010001001101211121122121222121222211212211122211212112222212111111212112122221111221111111111111111", "positions_angstrom": [[9.104, 10.391, 12.067], [2.773, 7.508, 6.16], [5.548, 6.995, 6.964], [3.584, 1.217, 7.905], [2.807, 2.526, 10.038], [3.217, 6.475, 8.671], [10.251, 4.915, 10.725], [2.021, 2.114, 12.366], [3.701, 10.43, 10.15], [2.228, 9.612, 13.992], [8.26, 2.504, 9.251], [2.497, 7.604, 7.76], [1.522, 1.957, 13.896], [8.548, 8.969, 6.002], [0.393, 4.509, 6.739], [8.966, 7.334, 13.882], [6.854, 7.806, 7.476], [10.115, 5.268, 9.102], [3.826, 1.358, 9.518], [2.495, 8.581, 15.183], [9.142, 8.653, 8.573], [6.147, 5.694, 6.203], [2.276, 0.732, 5.773], [8.913, 0.657, 7.54], [1.189, 4.26, 10.772], [10.33, 0.14, 5.395], [10.451, 1.485, 13.838], [8.212, 4.478, 7.446], [9.895, 10.497, 13.463], [4.796, 1.503, 5.623], [9.276, 3.742, 11.246], [2.027, 4.667, 6.693], [2.98, 6.823, 10.288], [4.449, 9.918, 17.102], [5.232, 2.175, 9.879], [0.05, 9.358, 8.993], [5.511, 3.755, 9.648], [0.697, 9.526, 13.408], [7.485, 1.867, 11.752], [4.473, 4.872, 10.112], [6.69, 4.342, 6.904], [7.545, 0.778, 5.279], [4.416, 7.71, 6.008], [2.776, 3.269, 6.283], [7.602, 0.239, 11.487], [5.593, 3.934, 8.046], [2.401, 5.958, 5.725], [9.656, 5.201, 7.555], [9.346, 6.672, 6.944], [7.041, 1.624, 15.6], [8.824, 0.057, 6.008], [2.339, 3.33, 11.355], [9.854, 5.992, 13.557], [0.723, 9.252, 10.352], [1.202, 10.078, 6.1], [2.55, 5.073, 8.181], [4.798, 6.534, 8.325], [10.082, 6.034, 11.886], [3.214, 4.512, 12.141], [6.364, 1.635, 6.036], [6.803, 4.154, 10.542], [6.475, 1.238, 7.618], [7.951, 3.04, 10.76], [3.366, 1.736, 6.39], [7.773, 1.135, 8.602], [0.888, 9.844, 7.691], [3.864, 5.766, 11.312], [8.456, 7.984, 7.268], [6.737, 3.186, 5.791], [0.811, 6.238, 14.272], [7.666, 0.083, 9.828], [1.851, 8.677, 5.507], [2.027, 6.742, 15.725], [4.566, 2.138, 22.295], [8.86, 10.162, 14.705], [6.109, 0.726, 17.19], [9.754, 5.893, 17.409], [2.815, 0.99, 22.719], [9.604, 7.26, 18.86], [0.386, 7.483, 16.786], [2.813, 10.056, 21.192], [6.319, 10.054, 21.19], [3.69, 5.8, 15.079], [4.566, 3.391, 20.713], [4.445, 1.936, 17.004], [6.318, 8.681, 22.66], [9.816, 8.68, 22.671], [8.077, 8.643, 20.708], [6.055, 7.32, 18.28], [2.814, 6.242, 22.72], [6.324, 9.833, 19.041], [4.566, 0.667, 20.904], [9.814, 4.8, 21.196], [8.066, 5.919, 20.9], [6.317, 0.989, 22.718], [2.752, 9.786, 19.069], [6.479, 5.549, 17.37], [4.566, 7.389, 22.292], [0.924, 8.598, 18.454], [1.058, 8.643, 20.708], [8.068, 3.393, 20.711], [8.194, 4.306, 17.075], [6.36, 4.586, 19.088], [7.512, 9.599, 16.754], [1.065, 0.67, 20.903], [2.812, 4.802, 21.198], [4.564, 5.916, 20.905], [1.232, 3.376, 18.644], [2.86, 4.504, 19.125], [6.317, 3.431, 22.666], [1.528, 2.375, 16.899], [8.068, 0.67, 20.9], [3.233, 9.263, 12.774], [4.654, 4.666, 17.218], [1.065, 3.392, 20.716], [2.812, 8.682, 22.66], [6.316, 6.241, 22.719], [8.068, 2.137, 22.294], [6.316, 4.803, 21.195], [7.832, 8.33, 15.08], [4.567, 8.641, 20.708], [6.128, 4.936, 15.272], [0.879, 10.326, 17.397], [4.37, 8.521, 18.538], [10.19, 1.98, 18.989], [9.601, 9.803, 18.98], [9.884, 4.531, 18.999], [8.067, 7.389, 22.291], [8.05, 6.978, 16.716], [9.812, 3.429, 22.67], [7.919, 8.553, 18.524], [2.742, 0.746, 17.419], [1.062, 7.39, 22.293], [6.463, 2.094, 18.613], [9.813, 6.237, 22.721], [9.816, 10.051, 21.194], [9.816, 0.986, 22.721], [1.063, 5.917, 20.905], [4.526, 3.238, 18.64], [1.721, 3.37, 14.571], [8.836, 1.28, 17.216], [8.398, 2.861, 18.605], [2.816, 3.432, 22.671], [1.065, 2.136, 22.298], [2.567, 9.176, 10.944], [9.078, 4.732, 14.199], [1.358, 3.587, 15.979], [8.308, 0.697, 15.863], [2.363, 0.675, 14.585], [4.601, 4.791, 15.717], [5.3, 6.274, 14.038], [0.997, 4.849, 16.857], [4.749, 6.718, 12.237], [6.06, 8.018, 14.392], [6.498, 9.864, 12.147], [5.145, 8.745, 12.747], [2.844, 1.965, 18.992], [10.046, 0.636, 18.069], [7.725, 3.648, 15.107], [2.768, 7.52, 17.841]]}, "structure_after_r2SCAN": {"cell_angstrom": [10.5, 10.5, 28.0], "elements": "O Si Si O O Si Si O O Si O O Si O O O O O Si O O O O O O O O O Si O O Si O O O Si Si O O O Si O O O Si O O Si O O Si Si Si O Si O O O O Si O O Si Si Si O Si Si O O O O Hf Hf O Hf Hf O O O Hf Hf O O O O O O O O O O Hf O O O Hf Hf Hf O O O O O O Hf O Hf O O O O O O O O O Hf Hf Hf O O O Hf O O O Hf O O Hf Hf Hf O O Hf O O Hf O O Hf O Hf Mg O Be Be O Be Mg O O O O Mg O Be Mg O", "tags": "1000101111101001001100001010101011101111000010000101110001101010001001101211121122121222121222211212211122211212112222212111111212112122221111221111111111111111", "positions_angstrom": [[8.999, 10.317, 12.022], [2.773, 7.508, 6.16], [5.548, 6.995, 6.964], [3.584, 1.217, 7.905], [2.747, 2.505, 10.021], [3.217, 6.475, 8.671], [10.209, 4.9, 10.72], [1.935, 2.067, 12.333], [3.69, 10.417, 10.143], [2.077, 9.572, 13.977], [8.264, 2.492, 9.255], [2.497, 7.604, 7.76], [1.379, 1.922, 13.848], [8.548, 8.969, 6.002], [0.393, 4.509, 6.739], [8.759, 7.295, 13.809], [6.854, 7.806, 7.476], [10.115, 5.268, 9.102], [3.794, 1.352, 9.519], [2.315, 8.542, 15.169], [9.142, 8.653, 8.573], [6.147, 5.694, 6.203], [2.276, 0.732, 5.773], [8.913, 0.657, 7.54], [1.163, 4.278, 10.799], [10.33, 0.14, 5.395], [10.314, 1.444, 13.759], [8.212, 4.478, 7.446], [9.755, 10.446, 13.436], [4.796, 1.503, 5.623], [9.273, 3.691, 11.237], [2.027, 4.667, 6.693], [2.931, 6.802, 10.274], [4.207, 9.859, 17.01], [5.186, 2.179, 9.887], [0.05, 9.358, 8.993], [5.49, 3.749, 9.646], [0.548, 9.471, 13.404], [7.439, 1.841, 11.736], [4.458, 4.879, 10.097], [6.69, 4.342, 6.904], [7.545, 0.778, 5.279], [4.416, 7.71, 6.008], [2.776, 3.269, 6.283], [7.513, 0.212, 11.454], [5.593, 3.934, 8.046], [2.401, 5.958, 5.725], [9.656, 5.201, 7.555], [9.346, 6.672, 6.944], [6.797, 1.55, 15.479], [8.824, 0.057, 6.008], [2.286, 3.294, 11.35], [9.669, 5.966, 13.51], [0.706, 9.283, 10.359], [1.202, 10.078, 6.1], [2.55, 5.073, 8.181], [4.798, 6.534, 8.325], [9.948, 6.03, 11.844], [3.205, 4.453, 12.121], [6.364, 1.635, 6.036], [6.788, 4.132, 10.538], [6.475, 1.238, 7.618], [7.934, 3.017, 10.764], [3.366, 1.736, 6.39], [7.773, 1.135, 8.602], [0.888, 9.844, 7.691], [3.803, 5.736, 11.296], [8.456, 7.984, 7.268], [6.737, 3.186, 5.791], [0.611, 6.216, 14.235], [7.6, 0.073, 9.802], [1.851, 8.677, 5.507], [1.82, 6.702, 15.709], [4.302, 2.073, 22.201], [8.692, 10.134, 14.653], [5.863, 0.673, 17.091], [9.506, 5.843, 17.327], [2.551, 0.924, 22.625], [9.342, 7.199, 18.782], [0.138, 7.445, 16.714], [2.549, 9.99, 21.098], [6.055, 9.989, 21.096], [3.477, 5.776, 15.014], [4.302, 3.326, 20.619], [4.194, 1.876, 16.912], [6.054, 8.616, 22.566], [9.552, 8.615, 22.577], [7.813, 8.578, 20.614], [5.798, 7.26, 18.174], [2.55, 6.177, 22.626], [6.06, 9.768, 18.947], [4.302, 0.601, 20.81], [9.55, 4.735, 21.102], [7.802, 5.854, 20.806], [6.053, 0.924, 22.624], [2.494, 9.718, 18.968], [6.224, 5.486, 17.282], [4.302, 7.323, 22.198], [0.665, 8.558, 18.369], [0.794, 8.577, 20.614], [7.804, 3.328, 20.617], [7.943, 4.25, 16.984], [6.107, 4.53, 18.993], [7.285, 9.547, 16.682], [0.801, 0.605, 20.809], [2.549, 4.737, 21.104], [4.301, 5.851, 20.811], [0.968, 3.313, 18.554], [2.596, 4.441, 19.024], [6.054, 3.365, 22.572], [1.268, 2.322, 16.797], [7.804, 0.604, 20.806], [3.109, 9.254, 12.774], [4.409, 4.586, 17.119], [0.801, 3.326, 20.622], [2.548, 8.617, 22.566], [6.052, 6.176, 22.624], [7.804, 2.071, 22.199], [6.052, 4.738, 21.101], [7.653, 8.296, 15.03], [4.303, 8.576, 20.614], [5.894, 4.87, 15.18], [0.616, 10.281, 17.315], [4.127, 8.472, 18.449], [9.931, 1.92, 18.909], [9.34, 9.755, 18.884], [9.625, 4.473, 18.906], [7.804, 7.323, 22.197], [7.815, 6.919, 16.624], [9.548, 3.363, 22.576], [7.665, 8.494, 18.444], [2.489, 0.687, 17.314], [0.798, 7.324, 22.198], [6.214, 2.041, 18.504], [9.549, 6.172, 22.626], [9.552, 9.985, 21.099], [9.552, 0.92, 22.627], [0.8, 5.852, 20.81], [4.261, 3.173, 18.543], [1.559, 3.347, 14.502], [8.581, 1.242, 17.123], [8.144, 2.812, 18.523], [2.552, 3.366, 22.577], [0.801, 2.07, 22.204], [2.539, 9.171, 10.925], [8.881, 4.696, 14.121], [1.129, 3.55, 15.899], [8.072, 0.66, 15.777], [2.199, 0.639, 14.568], [4.368, 4.729, 15.621], [5.105, 6.274, 14.025], [0.753, 4.807, 16.766], [4.66, 6.719, 12.206], [5.874, 8.012, 14.373], [6.378, 9.866, 12.1], [5.028, 8.757, 12.73], [2.582, 1.899, 18.89], [9.778, 0.589, 17.982], [7.503, 3.608, 15.019], [2.522, 7.45, 17.757]]}, "run_times": ["melt and quench of 2 cells with the learned potential PET-MAD, 64 runs (160 atoms): 2,148 to 7,943 s each on 4 vCPUs (AMD EPYC, Intel Xeon).", "r²SCAN relaxation, 126 runs (160 atoms): 101 to 791 s each on 16 vCPUs (AMD EPYC, Intel Xeon).", "HSE06 single point, 4 runs (160 atoms): 426 to 880 s each on 16 vCPUs (AMD EPYC, Intel Xeon)."]}